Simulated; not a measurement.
{"property": "adsorption energy", "adsorbate": "O", "adsorbate_name": "oxygen atom", "adsorbate_formula": "O", "surface": "bare Ti(0001)", "series": ["Adsorption of single atoms on bare Ti(0001), changing the element", "Adsorption of OHx on bare Ti(0001), changing the number of H", "Adsorption of O on the close-packed faces of bare metals, changing the metal"], "definition": "The energy of the slab with one adsorbate, less those of the relaxed clean slab and the free adsorbate, so that a negative one means binding. It has no zero-point, thermal or spin–orbit term.", "method": "Plane-wave PAW DFT, with a dipole correction and Gaussian smearing of 0.2 eV, extrapolated to none. r²SCAN+rVV10 relaxed the slabs at a cutoff of 570 eV with a shifted 2×2 mesh, and their energies are single points with a Γ-centred 3×3 mesh. rev-vdW-DF2, vdW-DF2 and RPBE each relaxed the lowest structure and its references again, with no search of its own (so a looser form may be lower in it) and with the slab scaled to its own lattice, at 510 eV (570 for vdW-DF2). The free adsorbate is in a box, at Γ with 0.01 eV of smearing. The DFT code's cutoffs are the middle of a smooth edge, and its single points have its search for lower electronic states. Its runs with the adsorbate are spin-polarised, with a free moment.", "slab": "The slab was cut from the bulk crystal, with 4 atomic layers. The lowest 2 are held at the bulk's places. Its cell has 64 Ti, and one adsorbate on one side, which is 0.84 per nm².", "search": "The learned potential PET-MAD with D3 and another learned potential proposed poses from 128 starts and 8 further moves. DFT took a few steps in 2 trials, and went on to relax 2. The search didn't look for reactions with the surface or for sites beneath it, which may lie lower. Starts were put in contact, so a barrier may lie between the gas and a structure here.", "known_errors": "Against 21 measured energies of atoms, CH₃, CO and NO on late transition metals, most at a higher coverage than ours, r²SCAN+rVV10 failed our check. It missed them by 0.55 eV on average (23% of their mean), always binding too strongly, and changes between like cases by 0.14 eV (38%). The other methods' errors in the energies were 20% in rev-vdW-DF2, 8% in vdW-DF2 and 8% in RPBE. For CO and NO alone r²SCAN+rVV10's error was 51%, and it put CO on another site on 4 of 5 metals where it is measured on top. Against the RPA on its own structures, on Cu, Ru, Mo and TiN, r²SCAN+rVV10 bound molecules more strongly by 0.42 eV on average (44%, in 38 cases), and atoms and radicals by 0.45 eV (12%, in 17). rev-vdW-DF2 did so by 21% and 13%. In 70 random cases, two searches that were at least as thorough as this one differed by over 0.05 eV in five (by up to 1.2 eV, or about 50%), and in a sixth only one of them found a minimum with the molecule whole. So a lower structure is missed in a few per cent or more. In 25 cases, 1.3 to 2 times the area moved the energy by 0.02 eV on average (1%), and 0.19 at most. On ten metallic faces two more held layers moved CO's and O's energies by 0.06 eV on average (2%), and by 0.13 at most.", "notes": ["This slab's lowest state is magnetic in r²SCAN+rVV10, and more weakly so in RPBE, which wasn't checked against a measurement.", "That magnetism lowers the clean slab by 3.4 eV in r²SCAN+rVV10, which is probably much exaggerated."], "doubts": ["Some of these results are doubtful; see the notes after them."], "adsorption_energy_eV": {"r²SCAN+rVV10": -8.89, "rev-vdW-DF2": -9.14, "vdW-DF2": -8.77, "RPBE": -8.43}, "the_same_from_half_of_O2_eV": {"r²SCAN+rVV10": -6.06, "rev-vdW-DF2": -6.05, "vdW-DF2": -6.08, "RPBE": -5.53}, "in_r²SCAN+rVV10": {"geometry": {"about": "A bond here is a distance within 0.4 Å of the sum of two covalent radii, or 0.3 Å with H.", "binding": "It is bonded to 3 Ti of the surface, in a hollow with no atom of the next layer beneath it.", "bonds_to_the_surface": {"adsorbate O to surface Ti": {"ang": [1.92, 1.93, 1.93], "bond_index_ICOBI": [0.62, 0.61, 0.61]}}, "height_of_its_lowest_O_over_the_outermost_Ti_ang": 1.08, "largest_move_in_the_slab_but_for_H_ang": {"Ti": 0.11}, "shortest_distance_to_its_periodic_images_ang": 11.71}, "parts_of_the_energy_eV": {"straining_the_slab": 0.12, "joining_the_two_in_those_shapes": -9.01}, "rVV10's_term_within_the_whole_eV": -0.09, "bader_charges_e": {"warning": "Some basins in these runs were ill defined or lay off the nuclei, so these charges are less sure than usual.", "net_on_the_adsorbate's_atoms": -1.28, "at_its_closest_bonds_before_and_after": {"surface Ti": [-0.14, 0.52]}}, "work_function_clean_and_covered_eV": [4.06, 4.09], "d_band_centre_of_the_clean_site_from_the_fermi_level_eV": {"Ti": 1.1}, "moments_muB": {"free_adsorbate": 2.0, "clean_slab": 0.57, "slab_with_the_adsorbate": 2.31, "of_which_on_the_adsorbate_by_hirshfeld": -0.02, "sum_of_the_slab's_atoms'_sizes_clean_and_covered": [64.8, 59.8]}, "vibrations": {"about": "Harmonic and unscaled. The slab is fixed but for atoms bonded to the adsorbate (unless 6.5 or more times as heavy as their partner), so some modes are partly the slab's. The zero-point change is with all of it fixed. The adsorbed list has only modes with over 12% of their kinetic energy on the adsorbate. Modes against the surface are rough, and those under 100 cm⁻¹ aren't listed.", "adsorbed_per_cm": [549], "change_of_zero_point_energy_on_adsorption_eV": 0.08}, "other_relaxed_structures": [{"binding": "It is bonded to 3 Ti of the surface, in a hollow with an atom of the next layer beneath it.", "closest_bonds": ["adsorbate O to surface Ti, 1.93 Å", "adsorbate O to surface Ti, 1.93 Å"], "energy_from_the_same_zero_eV": -8.57}], "structure": {"about": "In Å, from the slab's nearest atom, with z along the outward normal.", "cell_ang": [[11.71, 0.0, 0.0], [-5.855, 10.141, 0.0], [0.0, 0.0, 24.0]], "adsorbate": ["O 1.43 -0.83 0.98"], "nearest_atoms_of_the_slab": ["Ti 0.00 0.00 0.00", "Ti 2.87 0.00 0.00", "Ti 1.43 -2.48 0.00", "Ti -1.53 -2.54 -0.19", "Ti 1.43 2.59 -0.19", "Ti 4.40 -2.54 -0.19", "Ti 2.87 -1.66 -2.29", "Ti 1.44 0.83 -2.29", "Ti 0.00 -1.66 -2.29", "Ti -1.49 2.55 -0.13"]}}, "as_the_other_functionals_relaxed_it": {"rev-vdW-DF2": {"lattice_longer_by_percent": -0.4, "bond_from_its_O_to_Ti_ang": 1.93}, "vdW-DF2": {"lattice_longer_by_percent": 1.6, "bond_from_its_O_to_Ti_ang": 1.96}, "RPBE": {"lattice_longer_by_percent": 1.4, "bond_from_its_O_to_Ti_ang": 1.95}}, "orbital_levels_from_the_vacuum_eV": {"about": "An empty level within 1.2 eV of the vacuum is left out.", "r²SCAN+rVV10": {"free_adsorbate": {"highest_filled": -7.89, "lowest_empty": -5.43}}}, "notes_on_the_results": {"doubts": ["In rev-vdW-DF2, the DFT code gave the warning unconfirmed_state for the slab with the adsorbate.", "In rev-vdW-DF2, the DFT code gave the warning unconfirmed_state for the clean slab."]}, "runs_below": "They are those on the slab with its adsorbate, and any that ran out of memory. The references' had like inputs, and are left out with their warnings. The first steps were stopped after six on purpose, which the DFT code can call a failure.", "run_times": ["relaxations with a learned potential, and not DFT (65 atoms): 6 s on one shared H100.", "search for poses with the learned potential PET-MAD-S 1.6.0 and D3 (65 atoms): 302 s on 16 vCPUs (AMD EPYC).", "r²SCAN+rVV10 first steps from several poses in the DFT code (65 atoms): 673 s on 8 vCPUs (AMD EPYC).", "r²SCAN+rVV10 forces at displaced structures, for vibrations, in the DFT code (65 atoms): 3,600 s on 8 vCPUs (AMD EPYC).", "r²SCAN+rVV10 single point, 2 runs (65 atoms): 610 to 812 s each on 16 vCPUs (AMD EPYC).", "rev-vdW-DF2 relaxation (65 atoms): 516 s on 8 vCPUs (AMD EPYC).", "rev-vdW-DF2 single point (65 atoms): 895 s on 16 vCPUs (AMD EPYC).", "vdW-DF2 relaxation (65 atoms): 751 s on 8 vCPUs (AMD EPYC).", "vdW-DF2 single point (65 atoms): 576 s on 16 vCPUs (AMD EPYC).", "RPBE relaxation (65 atoms): 303 s on 8 vCPUs (AMD EPYC).", "RPBE single point (65 atoms): 438 s on 16 vCPUs (Intel Xeon)."]}